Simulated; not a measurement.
{"material": "C2/m Ni₃Sn₄(001) on R-3m Sb(0001)", "family": "joints between two conductors", "design": {"substrate": "Sb", "film": "Ni3Sn4", "fit": 1}, "method": "One abrupt interface between two stoichiometric slabs in vacuum, at 0 K, with the film strained to the substrate. Indices are on the axes of each space group's standard setting. Each crystal was relaxed beforehand in r²SCAN+rVV10 in VASP. The learned potential PET-MAD ranked its faces and endings, and with D3 chose the arrangement, and but for magnetic metals and some other magnets set the film's thinning and inner displacements and each slab's far face, which DFT holds as they are. r²SCAN+rVV10 in our DFT code (PAW, 480 eV, dipole correction) relaxed up to 6 Å on each side of the interface, and the same atoms of each slab alone, for up to three pairs of endings. The values are those of the pair with the highest work of separation less the cost of its two cuts, which is the potential's less what the bare slabs gain in DFT.", "check_against_measurements": {"summary": "The works were compared with published values for 30 pairs. The 6 pairs of solid elements, whose values rest on estimated surface energies, were 0.27 J/m² off (root mean square), but the 24 of a metal on a carbide, nitride or boride, mostly measured as liquid drops and then raised by 28% (the median by which the solid metals' calculated surface energies exceed their liquids' measured surface tensions), were 1.3 J/m² too high on average, and their differences hardly beat predicting none (1.15 against 1.26 J/m²). The work functions of 41 faces, nearly all of elements, were 0.31 eV off, and 0.11 eV too low on average. Works between other compounds, and the distance, are unchecked. About a fifth of the library was added after this comparison: most of its magnets, ordered alloys and semimetals, every crystal of over 24 atoms, and those with Pr, Nd or a noble gas.", "properties": {"work of separation": {"bar": "missed, with an error in a change of 1.18 J/m², against a bar of 0.45 and 1.44 for predicting no change", "least_change_taken_as_resolved": "1.45 J/m²"}, "contact potential": {"bar": "missed, with an error in a change of 0.41 eV, against a bar of 0.30 and 0.82 for predicting no change", "least_change_taken_as_resolved": "0.45 eV"}}}, "warnings": ["Nothing tests how far the two crystals would react in time, or whether this interface could be grown. Other faces, endings or oxygen contents can give very different values."], "caution": "Some of these results are doubtful; see the notes after them.", "substrate": {"formula": "Sb", "space_group": "R-3m", "lattice_lengths_A": [4.33, 4.33, 11.337], "face": "(0001)", "cells_in_the_ending": 1, "outer_planes_before_relaxing": "Sb, Sb at 1.5 Å", "bare_work_function_eV": 4.27}, "film": {"formula": "Ni3Sn4", "space_group": "C2/m", "lattice_lengths_A": [12.135, 4.041, 5.201], "face": "(001)", "cells_in_the_ending": 1, "outer_planes_before_relaxing": "NiSn, Sn at 0.7 Å, Ni at 1.7 Å, Sn at 2.6 Å", "on_the_relaxed_bare_face": "each element's outermost atom lies at a depth of 0.0 Å for Sn and 0.1 Å for Ni", "note": "The lattice lengths are the unstrained crystal's, and the bare levels the strained film's.", "bare_work_function_eV": 4.44}, "fit": "4 cells of Ni₃Sn₄(001) on 6 of Sb(0001), with [130] along [1-210], in 97.4 Å² and 132 atoms; the film is strained by +3.1% and −3.6% in the plane and +1.1% along its normal", "values": {"work_of_separation_J_per_m2": 1.0, "shortest_distance_across_A": 2.46, "contact_potential_eV": 0.17}, "standard_errors": {}, "definitions": {"work_of_separation_J_per_m2": "The energy to part the interface into two relaxed slabs, with the film still strained.", "shortest_distance_across_A": "The shortest distance between an atom of the substrate and one of the film.", "contact_potential_eV": "The film's work function less the substrate's, on the bare faces that join."}, "search": ["the learned potential PET-MAD, with D3's dispersion, relaxed 32 placings, and has a work of separation of 1.13 J/m² for this one", "Sb ends, before relaxing and in one cell of its face, in Sb, Sb at 1.5 Å", "Ni₃Sn₄ ends, before relaxing and in one cell of its face, in NiSn, Sn at 0.7 Å, Ni at 1.7 Å, Sn at 2.6 Å"], "other_endings": [], "bonding": "shortest distance across 2.46 Å (Ni–Sb, the film's atom first); contacts within 1.17 times their covalent radii and 0.7 Å of both atoms' shortest: Ni–Sb 4.1 per nm² at 2.46–2.65 Å, Sn–Sb 5.1 per nm² at 2.95–3.15 Å", "structure": {"cell_A": [[-8.659, 0.0, 0.0], [2.165, -11.249, 0.0], [0.0, 0.0, 43.2]], "symbols": "Sb Sb Sb Sb Sb Sb Sb Sb Sb Sb Sb Sb Sb Sb Sb Sb Sb Sb Sb Sb Sb Sb Sb Sb Sb Sb Sb Sb Sb Sb Sb Sb Sb Sb Sb Sb Sb Sb Sb Sb Sb Sb Sb Sb Sb Sb Sb Sb Ni Sn Sn Ni Sn Sn Ni Ni Sn Sn Ni Sn Sn Ni Ni Sn Sn Ni Sn Sn Ni Ni Sn Sn Ni Sn Sn Ni Ni Sn Sn Ni Sn Sn Ni Ni Sn Sn Ni Sn Sn Ni Ni Sn Sn Ni Sn Sn Ni Ni Sn Sn Ni Sn Sn Ni Ni Sn Sn Ni Sn Sn Ni Ni Sn Sn Ni Sn Sn Ni Ni Sn Sn Ni Sn Sn Ni Ni Sn Sn Ni Sn Sn Ni", "substrate_atoms": 48, "positions_from_the_learned_potential_A": [[-4.33, -7.49, 7.38], [-2.16, -6.24, 8.88], [-4.32, -5.0, 11.2], [-2.16, -3.75, 12.69], [-2.16, -6.25, 14.95], [-4.33, -5.0, 16.44], [-4.39, -7.44, 18.52], [-2.17, -6.25, 20.13], [-6.49, -3.74, 7.38], [-4.33, -2.49, 8.88], [-6.49, -1.25, 11.2], [-4.33, -0.0, 12.69], [-4.33, -2.5, 14.95], [-6.46, -1.22, 16.49], [-6.57, -3.77, 18.57], [-4.36, -2.49, 20.02], [0.0, -7.49, 7.38], [-6.49, -6.24, 8.88], [0.0, -5.0, 11.2], [-6.49, -3.75, 12.69], [-6.49, -6.25, 14.95], [0.01, -5.05, 16.49], [-0.04, -7.58, 18.72], [-6.51, -6.23, 20.09], [-2.16, -3.74, 7.38], [0.0, -2.49, 8.88], [-2.16, -1.25, 11.2], [-0.0, -0.0, 12.69], [0.0, -2.5, 14.95], [-2.14, -1.25, 16.45], [-2.19, -3.77, 18.57], [-0.05, -2.63, 20.19], [-2.16, -11.24, 7.38], [0.0, -9.99, 8.88], [-2.16, -8.75, 11.2], [-0.0, -7.5, 12.69], [0.0, -10.0, 14.95], [-2.16, -8.76, 16.45], [-2.1, -11.15, 18.66], [0.09, -10.13, 20.61], [-6.49, -11.24, 7.38], [-4.33, -9.99, 8.88], [-6.49, -8.75, 11.2], [-4.33, -7.5, 12.69], [-4.33, -10.0, 14.95], [-6.47, -8.75, 16.47], [-0.0, -0.02, 18.86], [-4.25, -9.84, 20.17], [0.75, -7.35, 35.71], [0.58, -4.83, 35.82], [-4.51, -4.26, 35.31], [-6.26, -5.81, 34.29], [0.62, -7.42, 33.26], [-7.23, -4.07, 32.71], [-4.61, -4.3, 32.54], [-5.64, -2.59, 30.89], [-0.27, -5.59, 30.8], [-5.45, -5.08, 30.13], [-7.21, -6.66, 29.19], [-5.72, -2.62, 28.26], [0.46, -4.92, 27.58], [-5.53, -5.11, 27.5], [-6.57, -3.44, 25.86], [-3.94, -3.67, 25.72], [-6.39, -5.93, 25.09], [0.45, -7.5, 24.09], [-6.58, -3.5, 23.15], [-0.41, -5.69, 22.53], [-6.5, -6.06, 22.55], [-1.96, -4.54, 35.71], [-2.13, -2.02, 35.82], [-7.22, -1.45, 35.31], [-0.3, -3.0, 34.29], [-2.08, -4.61, 33.26], [-1.27, -1.26, 32.71], [-7.32, -1.49, 32.54], [-6.18, -11.03, 30.89], [-2.98, -2.78, 30.8], [-8.16, -2.27, 30.13], [-1.26, -3.85, 29.19], [-6.26, -11.05, 28.26], [-2.24, -2.11, 27.58], [0.42, -2.29, 27.5], [-0.62, -0.6, 25.87], [-6.65, -0.85, 25.72], [-0.41, -3.11, 25.11], [-2.21, -4.7, 24.08], [-0.66, -0.65, 23.19], [-3.03, -2.82, 22.61], [-0.45, -3.13, 22.57], [-4.66, -1.73, 35.71], [-2.67, -10.46, 35.82], [0.9, -9.89, 35.31], [-3.01, -0.19, 34.29], [-4.79, -1.8, 33.26], [-1.81, -9.69, 32.71], [0.8, -9.93, 32.54], [-0.23, -8.22, 30.89], [-3.52, -11.22, 30.8], [-0.04, -10.71, 30.13], [-3.96, -1.03, 29.19], [-0.31, -8.24, 28.26], [-2.79, -10.54, 27.58], [-0.12, -10.73, 27.5], [-1.19, -9.03, 25.85], [1.44, -9.25, 25.69], [-3.12, -0.25, 25.1], [-4.85, -1.91, 24.16], [-1.41, -8.96, 23.16], [-5.8, -0.18, 22.65], [-3.16, -0.23, 22.56], [-5.2, -10.16, 35.71], [-5.38, -7.64, 35.82], [-1.81, -7.08, 35.31], [-3.55, -8.62, 34.29], [-5.33, -10.23, 33.26], [-4.52, -6.88, 32.71], [-1.91, -7.11, 32.54], [-2.93, -5.41, 30.89], [-6.23, -8.41, 30.8], [-2.74, -7.89, 30.13], [-4.5, -9.47, 29.19], [-3.02, -5.43, 28.26], [-5.49, -7.73, 27.58], [-2.83, -7.92, 27.5], [-3.89, -6.24, 25.84], [-1.27, -6.44, 25.69], [-3.74, -8.72, 25.11], [-5.45, -10.35, 24.14], [-3.95, -6.29, 23.08], [-6.52, -8.65, 22.52], [-3.93, -8.85, 22.56]], "relaxed_positions_A": [[-4.33, -7.49, 7.38], [-2.16, -6.24, 8.88], [-4.32, -5.0, 11.2], [-2.16, -3.75, 12.69], [-2.16, -6.25, 14.95], [-4.33, -4.98, 16.45], [-4.37, -7.45, 18.53], [-2.17, -6.22, 20.15], [-6.49, -3.74, 7.38], [-4.33, -2.49, 8.88], [-6.49, -1.25, 11.2], [-4.33, 0.0, 12.69], [-4.33, -2.5, 14.95], [-6.47, -1.2, 16.53], [-6.58, -3.79, 18.6], [-4.42, -2.44, 20.09], [0.0, -7.49, 7.38], [-6.49, -6.24, 8.88], [0.0, -5.0, 11.2], [-6.49, -3.75, 12.69], [-6.49, -6.25, 14.95], [-0.0, -5.02, 16.5], [-0.04, -7.61, 18.75], [-6.51, -6.24, 20.13], [-2.16, -3.74, 7.38], [0.0, -2.49, 8.88], [-2.16, -1.25, 11.2], [0.0, 0.0, 12.69], [0.0, -2.5, 14.95], [-2.16, -1.24, 16.46], [-2.21, -3.74, 18.62], [-0.05, -2.63, 20.24], [-2.16, -11.24, 7.38], [0.0, -9.99, 8.88], [-2.16, -8.75, 11.2], [0.0, -7.5, 12.69], [0.0, -10.0, 14.95], [-2.16, -8.74, 16.46], [-2.05, -11.15, 18.67], [0.12, -10.11, 20.67], [-6.49, -11.24, 7.38], [-4.33, -9.99, 8.88], [-6.49, -8.75, 11.2], [-4.33, -7.5, 12.69], [-4.33, -10.0, 14.95], [-6.48, -8.72, 16.49], [0.07, -0.02, 18.96], [-4.19, -9.8, 20.21], [0.79, -7.36, 35.75], [0.62, -4.84, 35.87], [-4.47, -4.28, 35.35], [-6.22, -5.82, 34.34], [0.66, -7.43, 33.3], [-7.19, -4.08, 32.75], [-4.57, -4.31, 32.58], [-5.6, -2.61, 30.93], [-0.23, -5.61, 30.85], [-5.41, -5.09, 30.18], [-7.17, -6.67, 29.24], [-5.68, -2.63, 28.3], [0.5, -4.93, 27.63], [-5.49, -5.12, 27.54], [-6.53, -3.43, 25.91], [-3.92, -3.69, 25.77], [-6.35, -5.93, 25.13], [0.49, -7.5, 24.14], [-6.55, -3.51, 23.19], [-0.41, -5.71, 22.56], [-6.49, -6.07, 22.59], [-1.92, -4.55, 35.75], [-2.09, -2.03, 35.87], [-7.18, -1.47, 35.35], [-0.26, -3.01, 34.34], [-2.04, -4.62, 33.3], [-1.23, -1.27, 32.75], [-7.28, -1.5, 32.58], [-6.14, -11.04, 30.93], [-2.94, -2.79, 30.85], [-8.11, -2.28, 30.18], [-1.22, -3.86, 29.24], [-6.22, -11.07, 28.3], [-2.2, -2.12, 27.63], [0.46, -2.31, 27.54], [-0.58, -0.6, 25.91], [-6.62, -0.85, 25.77], [-0.37, -3.11, 25.14], [-2.18, -4.71, 24.13], [-0.64, -0.65, 23.23], [-3.05, -2.83, 22.67], [-0.47, -3.15, 22.61], [-4.62, -1.74, 35.75], [-2.63, -10.47, 35.87], [0.94, -9.9, 35.35], [-2.97, -0.2, 34.34], [-4.75, -1.81, 33.3], [-1.77, -9.71, 32.75], [0.84, -9.94, 32.58], [-0.19, -8.23, 30.93], [-3.48, -11.23, 30.85], [0.0, -10.72, 30.18], [-3.92, -1.05, 29.24], [-0.27, -8.25, 28.3], [-2.74, -10.56, 27.63], [-0.08, -10.74, 27.54], [-1.15, -9.02, 25.89], [1.47, -9.26, 25.73], [-3.09, -0.25, 25.15], [-4.82, -1.91, 24.26], [-1.37, -8.98, 23.21], [-5.88, -0.32, 22.62], [-3.18, -0.24, 22.62], [-5.16, -10.18, 35.75], [-5.34, -7.66, 35.87], [-1.77, -7.09, 35.35], [-3.51, -8.64, 34.34], [-5.29, -10.25, 33.3], [-4.48, -6.89, 32.75], [-1.87, -7.13, 32.58], [-2.89, -5.42, 30.93], [-6.18, -8.42, 30.85], [-2.7, -7.91, 30.18], [-4.46, -9.48, 29.24], [-2.98, -5.44, 28.3], [-5.45, -7.74, 27.63], [-2.79, -7.93, 27.54], [-3.84, -6.25, 25.88], [-1.24, -6.45, 25.74], [-3.71, -8.73, 25.15], [-5.42, -10.35, 24.2], [-3.93, -6.31, 23.1], [-6.5, -8.68, 22.55], [-3.9, -8.92, 22.61]], "largest_force_eV_per_A": 0.031}, "notes_on_the_results": {"warnings": ["Sb has few states at its Fermi level, which its faces, strain or doping can therefore move, and it's calculated without spin–orbit coupling."]}, "run_times": ["structure search with the learned potential PET-MAD and D3 (132 atoms): 157 s on 16 vCPUs (Intel Xeon).", "r²SCAN+rVV10 relaxation of a slab in our DFT code, 3 runs (48 to 132 atoms): 40 to 391 s each on 16 vCPUs (AMD EPYC).", "r²SCAN+rVV10 single point of a slab in our DFT code, 2 runs (84 to 132 atoms): 406 to 519 s each on 60 vCPUs (Intel Xeon).", "r²SCAN+rVV10 single point of a slab in our DFT code (48 atoms): 118 s on 16 vCPUs (AMD EPYC)."]}